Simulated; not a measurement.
{"formula": "RbTlAl2Cl8", "space_group": "R-3", "property": "band gap", "method": {"name": "HSE06, without phonons or spin–orbit coupling, but for the values that name the coupling", "program": "dft", "known_error": "In our tests on ten halides of Tl or Pb, HSE06 without spin–orbit coupling missed the measured gap by 0.3 eV on average, either way."}, "notes": ["HSE06's band edges were sought on its k-mesh, at points where the ground state's bands lie at or near their edges, and where its own levels pointed to a narrower gap. So a place that symmetry doesn't fix is usually taken from those bands, and is only rough.", "The change that spin–orbit coupling makes to the gap is from HSE06 made self-consistent with it.", "In our tests on five halides of Tl or Pb, HSE06's gap with the coupling was 0.4 to 1.0 eV narrower than the measured one.", "Coordinates of k are in the reciprocal axes of the conventional cell."], "values": {"band_gap_eV": 5.93, "gap_type": "indirect", "valence_top_at": "near k = (0.15, 0.05, 0.13)", "conduction_bottom_at": "zone-boundary point k = (0, 0, 1.5)", "least_direct_gap_eV": 5.96, "least_direct_gap_at": "zone-boundary point k = (0, 0, 1.5)", "band_gap_with_spin_orbit_eV": 5.56, "least_direct_gap_with_spin_orbit_eV": 5.59}, "structure": {"cell": {"a": 6.693, "c": 26.798}, "sites": [["Rb", "3a", 0, 0, 0], ["Tl", "3b", 0, 0, 0.5], ["Al", "6c", 0, 0, 0.2588], ["Cl", "6c", 0, 0, 0.3387], ["Cl", "18f", 0.0011, 0.4094, 0.4349]], "relaxed_in": "r²SCAN+rVV10", "starting_structure": "a calculated one from the Alexandria database"}, "ground_state": {"method": "r²SCAN+rVV10", "program": "dft", "energy_above_hull_meV_per_atom": 10, "band_gap_eV": 5.25, "band_gap_with_spin_orbit_eV": 4.84, "magnetic_order": "none"}, "run_times": {"this_property": ["HSE06 single point with band energies, 2 runs (12 atoms): 16 s (25 k-points, bands at 4 k-points) and 21 s (16 k-points, bands at 2 k-points) on 16 vCPUs.", "HSE06+SOC single point with band energies (12 atoms, 16 k-points, bands at 2 k-points): 1.7 min on 16 vCPUs (Intel Xeon).", "Together these used 37 vCPU-minutes."]}}